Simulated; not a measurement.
{"formula": "KPbBrF2", "space_group": "Cmcm", "property": "band gap", "method": {"name": "HSE06, without phonons or spin–orbit coupling, but for the values that name the coupling", "program": "dft", "known_error": "In our tests on ten halides of Tl or Pb, HSE06 without spin–orbit coupling missed the measured gap by 0.3 eV on average, either way."}, "notes": ["HSE06's band edges were sought on its k-mesh, at points where the ground state's bands lie at or near their edges, and where its own levels pointed to a narrower gap. So a place that symmetry doesn't fix is usually taken from those bands, and is only rough.", "The change that spin–orbit coupling makes to the gap is from HSE06 made self-consistent with it.", "In our tests on five halides of Tl or Pb, HSE06's gap with the coupling was 0.4 to 1.0 eV narrower than the measured one.", "Coordinates of k are in the reciprocal axes of the conventional cell."], "structure": {"cell": {"a": 5.997, "b": 13.045, "c": 5.792}, "sites": [["K", "4c", 0, 0.1097, 0.25], ["Pb", "4c", 0, 0.4005, 0.25], ["Br", "4c", 0, 0.755, 0.25], ["F", "8e", 0.2777, 0, 0]], "relaxed_in": "r²SCAN", "starting_structure": "a calculated one from the Open Quantum Materials Database"}, "values": {"band_gap_eV": 5.19, "gap_type": "indirect", "valence_top_at": "near k = (0.6, 0, 0)", "conduction_bottom_at": "near k = (0.32, 0, 0)", "least_direct_gap_eV": 5.34, "least_direct_gap_at": "near k = (0.38, 0.08, 0)", "band_gap_with_spin_orbit_eV": 4.7, "least_direct_gap_with_spin_orbit_eV": 4.82}, "ground_state": {"method": "r²SCAN", "program": "dft", "energy_above_hull_meV_per_atom": 0, "band_gap_eV": 4.61, "band_gap_with_spin_orbit_eV": 4.07, "magnetic_order": "none"}, "notes_on_the_results": {"notes": ["At their nearest, the two edges' k-points lie 0.30 Å⁻¹ apart."]}, "run_times": {"this_property": ["HSE06 single point with band energies, 2 runs (10 atoms): 14 s (36 k-points, bands at 8 k-points) and 20 s (3×3×3 k-mesh, bands at 5 k-points) on 16 vCPUs (Intel Xeon).", "HSE06+SOC single point with band energies (10 atoms, 3×3×3 k-mesh, bands at 5 k-points): 95 s on 16 vCPUs (Intel Xeon).", "Together these used 34 vCPU-minutes."]}}